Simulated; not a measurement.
{"material": "amorphous Zn₀.₆Ba₀.₄O₁ on GaN", "family": "amorphous insulators on GaN and silicon carbide", "design": {"channel": "GaN", "host": "Zn", "guest": "Ba", "share": 0.4, "nitrogen": 0}, "what": "one periodic stack of amorphous Zn₀.₆Ba₀.₄O₁ and GaN(0001), with two interfaces", "formula": "Ba24Ga120Zn36H18N120O69", "method": "Quenched from the melt with the learned potential PET-MAD, and partly relaxed in r²SCAN with the channel's inner planes held. The barriers use this stack's line-up, HSE06 edges for the channel, and dielectric-dependent PBE0 edges for the vibrating glass. The channel is two mirrored halves, whose backs are capped with hydrogen and face each other across a gap.", "check_against_measurements": {"summary": "Barriers for holes were compared with 18 photoemission values from three groups, mostly of simple oxides on GaN. A change of insulator within one group's values was 0.63 eV off, against 1.03 eV for predicting no change, but among the metal oxides alone it was hardly better than predicting no change. Barriers for electrons failed the same check (1.6 eV off, no better than no change), and oxynitrides, the interface's own dipole and the other properties are unchecked.", "properties": {"barrier for holes": {"bar": "missed, with an error in a change of 0.63 eV, where 0.5 was allowed and predicting no change gives 1.03", "least_change_taken_as_resolved": "0.65 eV"}}, "failed": {"barrier for electrons": "an error in a change of 1.63 eV, against a bar of 0.50 and 1.60 for predicting no change"}}, "known_limit": "Against 12 measured cases on GaN and SiC, ten of this method's conduction edges were within about 0.8 eV, as often high as low. MgO's was about 3 eV too low, and that of an oxide of Al and Ti 1.5 eV too high. So a change in the barrier for electrons between insulators was no better than predicting none.", "caveats": ["By our own rule, a cell is partly crystallised if its cations' strongest Bragg peak is over half a perfect crystal's. Glassy ones have 0.15 to 0.4 of it, and some lie between.", "The hybrid's gaps of these glasses can miss those of real films by about 2 eV either way. Silica's is 9.9 eV against a measured 8.9 (Afanas'ev and Stesmans, 2000), and MgO's barriers on GaN are 2.3 eV for holes and 0.1 for electrons, against a measured 1.2 and 2.8 (Supardan and colleagues, 2019)."], "against_photoemission": "This very pair wasn't compared. In the check's ZnO on GaN, the barrier for holes is 0.71 eV below one group's measured value. This design may miss by another amount.", "quench_ps": 13.8, "partly_crystallised": false, "strongest_bragg_peak_of_the_cations": 0.17, "barriers_ev": {"electrons": 0.746, "holes": 0.101}, "r2scan_gap_at_one_k_point_ev": 1.578, "largest_force_left_ev_angstrom": 0.074, "structure_from_learned_potential": {"lattice_angstrom": [[9.567, 5.524, 0.0], [-9.567, 5.524, 0.0], [0.0, 0.0, 51.708]], "sites_fractional": [["Ga", 0.0031, 0.5028, 0.5436], ["Ga", 0.17, 0.8345, 0.5427], ["Ga", 0.002, 0.0044, 0.5432], ["Ga", 0.171, 0.3362, 0.542], ["Ga", 0.3349, 0.6673, 0.5443], ["Ga", 0.3358, 0.1706, 0.5416], ["Ga", 0.5061, 0.5066, 0.5412], ["Ga", 0.6677, 0.8392, 0.5443], ["Ga", 0.4999, 0.0019, 0.5424], ["Ga", 0.6673, 0.337, 0.5427], ["Ga", 0.8364, 0.6722, 0.5353], ["Ga", 0.8371, 0.17, 0.5438], ["N", 0.1684, 0.6659, 0.5307], ["N", 0.335, 0.0028, 0.5298], ["N", 0.1685, 0.1687, 0.5298], ["N", 0.3374, 0.504, 0.53], ["N", 0.5001, 0.8345, 0.5309], ["N", 0.5041, 0.3378, 0.5297], ["N", 0.6715, 0.6762, 0.5295], ["N", 0.8334, 0.0032, 0.5306], ["N", 0.6698, 0.1708, 0.5312], ["N", 0.8355, 0.503, 0.5306], ["N", 0.0043, 0.8379, 0.5299], ["N", 0.0014, 0.3359, 0.5307], ["Ga", 0.1674, 0.6663, 0.4929], ["Ga", 0.3339, 0.0005, 0.4923], ["Ga", 0.167, 0.1671, 0.4923], ["Ga", 0.3332, 0.5008, 0.4924], ["Ga", 0.4996, 0.833, 0.4929], ["Ga", 0.5003, 0.3335, 0.4921], ["Ga", 0.6654, 0.6683, 0.4914], ["Ga", 0.833, 0.0004, 0.4929], ["Ga", 0.6672, 0.1666, 0.4928], ["Ga", 0.8338, 0.4983, 0.4918], ["Ga", 0.003, 0.8364, 0.4916], ["Ga", 1.0, 0.3331, 0.4928], ["N", 0.0, 0.5, 0.48], ["N", 0.1667, 0.8333, 0.48], ["N", 0.0, 0.0, 0.48], ["N", 0.1667, 0.3333, 0.48], ["N", 0.3333, 0.6667, 0.48], ["N", 0.3333, 0.1667, 0.48], ["N", 0.5, 0.5, 0.48], ["N", 0.6667, 0.8333, 0.48], ["N", 0.5, 0.0, 0.48], ["N", 0.6667, 0.3333, 0.48], ["N", 0.8333, 0.6667, 0.48], ["N", 0.8333, 0.1667, 0.48], ["Ga", 0.0, 0.5, 0.4422], ["Ga", 0.1667, 0.8333, 0.4422], ["Ga", 0.0, 0.0, 0.4422], ["Ga", 0.1667, 0.3333, 0.4422], ["Ga", 0.3333, 0.6667, 0.4422], ["Ga", 0.3333, 0.1667, 0.4422], ["Ga", 0.5, 0.5, 0.4422], ["Ga", 0.6667, 0.8333, 0.4422], ["Ga", 0.5, 0.0, 0.4422], ["Ga", 0.6667, 0.3333, 0.4422], ["Ga", 0.8333, 0.6667, 0.4422], ["Ga", 0.8333, 0.1667, 0.4422], ["N", 0.1667, 0.6667, 0.4298], ["N", 0.3333, 1.0, 0.4298], ["N", 0.1667, 0.1667, 0.4298], ["N", 0.3333, 0.5, 0.4298], ["N", 0.5, 0.8333, 0.4298], ["N", 0.5, 0.3333, 0.4298], ["N", 0.6667, 0.6667, 0.4298], ["N", 0.8333, 1.0, 0.4298], ["N", 0.6667, 0.1667, 0.4298], ["N", 0.8333, 0.5, 0.4298], ["N", 0.0, 0.8333, 0.4298], ["N", 1.0, 0.3333, 0.4298], ["Ga", 0.1667, 0.6667, 0.3919], ["Ga", 0.3333, 1.0, 0.3919], ["Ga", 0.1667, 0.1667, 0.3919], ["Ga", 0.3333, 0.5, 0.3919], ["Ga", 0.5, 0.8333, 0.3919], ["Ga", 0.5, 0.3333, 0.3919], ["Ga", 0.6667, 0.6667, 0.3919], ["Ga", 0.8333, 1.0, 0.3919], ["Ga", 0.6667, 0.1667, 0.3919], ["Ga", 0.8333, 0.5, 0.3919], ["Ga", 0.0, 0.8333, 0.3919], ["Ga", 1.0, 0.3333, 0.3919], ["N", 0.0, 0.5, 0.3796], ["N", 0.1667, 0.8333, 0.3796], ["N", 0.0, 0.0, 0.3796], ["N", 0.1667, 0.3333, 0.3796], ["N", 0.3333, 0.6667, 0.3796], ["N", 0.3333, 0.1667, 0.3796], ["N", 0.5, 0.5, 0.3796], ["N", 0.6667, 0.8333, 0.3796], ["N", 0.5, 0.0, 0.3796], ["N", 0.6667, 0.3333, 0.3796], ["N", 0.8333, 0.6667, 0.3796], ["N", 0.8333, 0.1667, 0.3796], ["Ga", 0.0, 0.5, 0.3417], ["Ga", 0.1667, 0.8333, 0.3417], ["Ga", 0.0, 0.0, 0.3417], ["Ga", 0.1667, 0.3333, 0.3417], ["Ga", 0.3333, 0.6667, 0.3417], ["Ga", 0.3333, 0.1667, 0.3417], ["Ga", 0.5, 0.5, 0.3417], ["Ga", 0.6667, 0.8333, 0.3417], ["Ga", 0.5, 0.0, 0.3417], ["Ga", 0.6667, 0.3333, 0.3417], ["Ga", 0.8333, 0.6667, 0.3417], ["Ga", 0.8333, 0.1667, 0.3417], ["N", 0.1667, 0.6667, 0.3293], ["N", 0.3333, 1.0, 0.3293], ["N", 0.1667, 0.1667, 0.3293], ["N", 0.3333, 0.5, 0.3293], ["N", 0.5, 0.8333, 0.3293], ["N", 0.5, 0.3333, 0.3293], ["N", 0.6667, 0.6667, 0.3293], ["N", 0.8333, 1.0, 0.3293], ["N", 0.6667, 0.1667, 0.3293], ["N", 0.8333, 0.5, 0.3293], ["N", 0.0, 0.8333, 0.3293], ["N", 1.0, 0.3333, 0.3293], ["H", 0.3333, 1.0, 0.3096], ["H", 0.1667, 0.1667, 0.3096], ["H", 0.3333, 0.5, 0.3096], ["H", 0.5, 0.8333, 0.3096], ["H", 0.6667, 0.6667, 0.3096], ["H", 0.6667, 0.1667, 0.3096], ["H", 0.8333, 0.5, 0.3096], ["H", 0.0, 0.8333, 0.3096], ["H", 1.0, 0.3333, 0.3096], ["Ga", 0.0046, 0.5035, 0.9992], ["Ga", 0.1676, 0.8347, 0.9986], ["Ga", 0.0008, 0.0043, 0.9991], ["Ga", 0.1712, 0.3343, 0.9983], ["Ga", 0.3352, 0.6689, 0.9991], ["Ga", 0.3367, 0.1682, 0.0004], ["Ga", 0.5027, 0.5038, 0.9985], ["Ga", 0.6678, 0.8391, 0.9982], ["Ga", 0.4957, 0.9971, 0.9991], ["Ga", 0.6643, 0.3329, 0.9967], ["Ga", 0.8328, 0.6681, 0.0072], ["Ga", 0.8339, 0.1693, 0.007], ["N", 0.1682, 0.669, 0.012], ["N", 0.3317, 0.9987, 0.0129], ["N", 0.167, 0.1683, 0.0123], ["N", 0.3342, 0.5014, 0.0117], ["N", 0.5009, 0.8333, 0.0123], ["N", 0.5048, 0.338, 0.0119], ["N", 0.668, 0.6723, 0.0128], ["N", 0.8345, 0.002, 0.0126], ["N", 0.665, 0.1683, 0.0117], ["N", 0.8338, 0.4994, 0.0116], ["N", 0.0011, 0.8365, 0.0122], ["N", 0.0031, 0.3362, 0.0123], ["Ga", 0.1679, 0.6679, 0.0497], ["Ga", 0.3331, 0.9998, 0.05], ["Ga", 0.1672, 0.1675, 0.0498], ["Ga", 0.3336, 0.5004, 0.0495], ["Ga", 0.4998, 0.8331, 0.0497], ["Ga", 0.5008, 0.3343, 0.0495], ["Ga", 0.6643, 0.6671, 0.0507], ["Ga", 0.8333, 0.9979, 0.0507], ["Ga", 0.6638, 0.1665, 0.0504], ["Ga", 0.833, 0.4974, 0.0504], ["Ga", 0.0029, 0.8359, 0.0506], ["Ga", 0.003, 0.3355, 0.0507], ["N", 0.0, 0.5, 0.0626], ["N", 0.1667, 0.8333, 0.0626], ["N", 0.0, 0.0, 0.0626], ["N", 0.1667, 0.3333, 0.0626], ["N", 0.3333, 0.6667, 0.0626], ["N", 0.3333, 0.1667, 0.0626], ["N", 0.5, 0.5, 0.0626], ["N", 0.6667, 0.8333, 0.0626], ["N", 0.5, 0.0, 0.0626], ["N", 0.6667, 0.3333, 0.0626], ["N", 0.8333, 0.6667, 0.0626], ["N", 0.8333, 0.1667, 0.0626], ["Ga", 0.0, 0.5, 0.1005], ["Ga", 0.1667, 0.8333, 0.1005], ["Ga", 0.0, 0.0, 0.1005], ["Ga", 0.1667, 0.3333, 0.1005], ["Ga", 0.3333, 0.6667, 0.1005], ["Ga", 0.3333, 0.1667, 0.1005], ["Ga", 0.5, 0.5, 0.1005], ["Ga", 0.6667, 0.8333, 0.1005], ["Ga", 0.5, 0.0, 0.1005], ["Ga", 0.6667, 0.3333, 0.1005], ["Ga", 0.8333, 0.6667, 0.1005], ["Ga", 0.8333, 0.1667, 0.1005], ["N", 0.1667, 0.6667, 0.1128], ["N", 0.3333, 1.0, 0.1128], ["N", 0.1667, 0.1667, 0.1128], ["N", 0.3333, 0.5, 0.1128], ["N", 0.5, 0.8333, 0.1128], ["N", 0.5, 0.3333, 0.1128], ["N", 0.6667, 0.6667, 0.1128], ["N", 0.8333, 1.0, 0.1128], ["N", 0.6667, 0.1667, 0.1128], ["N", 0.8333, 0.5, 0.1128], ["N", 0.0, 0.8333, 0.1128], ["N", 1.0, 0.3333, 0.1128], ["Ga", 0.1667, 0.6667, 0.1507], ["Ga", 0.3333, 1.0, 0.1507], ["Ga", 0.1667, 0.1667, 0.1507], ["Ga", 0.3333, 0.5, 0.1507], ["Ga", 0.5, 0.8333, 0.1507], ["Ga", 0.5, 0.3333, 0.1507], ["Ga", 0.6667, 0.6667, 0.1507], ["Ga", 0.8333, 1.0, 0.1507], ["Ga", 0.6667, 0.1667, 0.1507], ["Ga", 0.8333, 0.5, 0.1507], ["Ga", 0.0, 0.8333, 0.1507], ["Ga", 1.0, 0.3333, 0.1507], ["N", 0.0, 0.5, 0.1631], ["N", 0.1667, 0.8333, 0.1631], ["N", 0.0, 0.0, 0.1631], ["N", 0.1667, 0.3333, 0.1631], ["N", 0.3333, 0.6667, 0.1631], ["N", 0.3333, 0.1667, 0.1631], ["N", 0.5, 0.5, 0.1631], ["N", 0.6667, 0.8333, 0.1631], ["N", 0.5, 0.0, 0.1631], ["N", 0.6667, 0.3333, 0.1631], ["N", 0.8333, 0.6667, 0.1631], ["N", 0.8333, 0.1667, 0.1631], ["Ga", 0.0, 0.5, 0.2009], ["Ga", 0.1667, 0.8333, 0.2009], ["Ga", 0.0, 0.0, 0.2009], ["Ga", 0.1667, 0.3333, 0.2009], ["Ga", 0.3333, 0.6667, 0.2009], ["Ga", 0.3333, 0.1667, 0.2009], ["Ga", 0.5, 0.5, 0.2009], ["Ga", 0.6667, 0.8333, 0.2009], ["Ga", 0.5, 0.0, 0.2009], ["Ga", 0.6667, 0.3333, 0.2009], ["Ga", 0.8333, 0.6667, 0.2009], ["Ga", 0.8333, 0.1667, 0.2009], ["N", 0.1667, 0.6667, 0.2133], ["N", 0.3333, 1.0, 0.2133], ["N", 0.1667, 0.1667, 0.2133], ["N", 0.3333, 0.5, 0.2133], ["N", 0.5, 0.8333, 0.2133], ["N", 0.5, 0.3333, 0.2133], ["N", 0.6667, 0.6667, 0.2133], ["N", 0.8333, 1.0, 0.2133], ["N", 0.6667, 0.1667, 0.2133], ["N", 0.8333, 0.5, 0.2133], ["N", 0.0, 0.8333, 0.2133], ["N", 1.0, 0.3333, 0.2133], ["H", 0.3333, 1.0, 0.233], ["H", 0.1667, 0.1667, 0.233], ["H", 0.3333, 0.5, 0.233], ["H", 0.5, 0.8333, 0.233], ["H", 0.6667, 0.6667, 0.233], ["H", 0.6667, 0.1667, 0.233], ["H", 0.8333, 0.5, 0.233], ["H", 0.0, 0.8333, 0.233], ["H", 1.0, 0.3333, 0.233], ["O", 0.9364, 0.9406, 0.8794], ["Zn", 0.7444, 0.7521, 0.6908], ["Zn", 0.7932, 0.2286, 0.8625], ["O", 0.3736, 0.6876, 0.8644], ["Zn", 0.8308, 0.4732, 0.5997], ["Ba", 0.661, 0.4274, 0.8354], ["Zn", 0.7462, 0.427, 0.9003], ["Zn", 0.4985, 0.8392, 0.5963], ["O", 0.18, 0.0893, 0.7574], ["Ba", 0.1702, 0.6908, 0.6145], ["O", 0.8636, 0.5864, 0.6282], ["O", 0.3406, 0.1667, 0.9659], ["O", 0.6652, 0.8488, 0.5802], ["Zn", 0.0357, 0.3757, 0.6626], ["O", 0.6697, 0.3453, 0.5795], ["Zn", 0.6603, 0.6737, 0.7509], ["Ba", 0.4403, 0.339, 0.9319], ["O", 0.1654, 0.3401, 0.9628], ["O", 0.5008, 0.8859, 0.8179], ["O", 0.4997, 0.0056, 0.5787], ["O", 0.8402, 0.1771, 0.581], ["O", 0.065, 0.7532, 0.6797], ["Zn", 0.3247, 0.8431, 0.9478], ["Ba", 0.6516, 0.1005, 0.9293], ["Zn", 0.3576, 0.317, 0.8069], ["Ba", 0.6355, 0.8062, 0.8575], ["O", 0.332, 0.672, 0.9626], ["Ba", 0.0675, 0.9813, 0.8291], ["O", 0.2607, 0.1542, 0.8605], ["O", 0.5338, 0.5263, 0.576], ["O", 0.5631, 0.2608, 0.7193], ["O", 0.5479, 0.7028, 0.912], ["O", 0.1976, 0.5997, 0.813], ["Zn", 0.5677, 0.0899, 0.7288], ["O", 0.9881, 0.1946, 0.6791], ["O", 0.0804, 0.8218, 0.7888], ["O", 0.4922, 0.5047, 0.7546], ["O", 0.4209, 0.4112, 0.6205], ["Zn", 0.7789, 0.8913, 0.7928], ["Ba", 0.0504, 0.8519, 0.7367], ["Zn", 0.665, 0.1678, 0.5943], ["O", 0.1089, 0.4003, 0.6281], ["O", 0.8855, 0.4186, 0.8791], ["Zn", 0.32, 0.7599, 0.8359], ["O", 0.7096, 0.2202, 0.8298], ["Zn", 0.743, 0.0395, 0.7558], ["O", 0.9263, 0.1896, 0.9187], ["Ba", 0.3401, 0.0059, 0.7785], ["Ba", 0.8189, 0.8139, 0.9286], ["Ba", 0.1627, 0.164, 0.6106], ["O", 0.1833, 0.8224, 0.844], ["O", 0.2663, 0.9956, 0.6275], ["Ba", 0.2963, 0.3068, 0.73], ["O", 0.8861, 0.9037, 0.7049], ["O", 0.7961, 0.7748, 0.8158], ["Zn", 0.839, 0.0006, 0.5954], ["O", 0.6204, 0.111, 0.7689], ["Ba", 0.3436, 0.4463, 0.6645], ["O", 0.4883, 0.988, 0.9645], ["Ba", 0.6451, 0.3791, 0.7633], ["Ba", 0.6107, 0.3312, 0.666], ["Zn", 0.1683, 0.5026, 0.9471], ["Ba", 0.0769, 0.9864, 0.6658], ["Zn", 0.0104, 0.3604, 0.8971], ["O", 0.739, 0.0886, 0.7191], ["O", 0.0337, 0.234, 0.7392], ["Ba", 0.3111, 0.7853, 0.688], ["O", 0.4446, 0.8371, 0.6316], ["Zn", 0.0815, 0.6854, 0.8131], ["Zn", 0.0669, 0.1601, 0.7721], ["Ba", 0.9583, 0.3878, 0.7174], ["Zn", 0.5111, 0.6882, 0.9493], ["Zn", 0.5012, 0.3517, 0.5927], ["Zn", 0.8902, 0.0848, 0.8853], ["Ba", 0.2699, 0.4154, 0.8592], ["O", 0.998, 0.0031, 0.9638], ["O", 0.988, 0.494, 0.5796], ["O", 0.5256, 0.534, 0.9641], ["O", 0.8605, 0.9612, 0.6308], ["Zn", 0.3224, 0.004, 0.5917], ["O", 0.3534, 0.96, 0.7267], ["Zn", 0.1783, 0.0121, 0.9515], ["O", 0.4642, 0.4925, 0.8264], ["O", 0.1728, 0.1181, 0.9216], ["Zn", 0.8496, 0.4926, 0.949], ["O", 0.1575, 0.8365, 0.9628], ["Ba", 0.6972, 0.6921, 0.6201], ["O", 0.8457, 0.5919, 0.9195], ["O", 0.6962, 0.0441, 0.8788], ["Zn", 0.3822, 0.7061, 0.9018], ["O", 0.0091, 0.5046, 0.9638], ["O", 0.6579, 0.8342, 0.7629], ["O", 0.6275, 0.1804, 0.6291], ["Zn", 0.4418, 0.015, 0.6392], ["O", 0.4751, 0.2464, 0.8009], ["O", 0.3424, 0.857, 0.9103], ["O", 0.1774, 0.8334, 0.5773], ["O", 0.8192, 0.6524, 0.7543], ["Zn", 0.8748, 0.6924, 0.7909], ["Zn", 0.1321, 0.0756, 0.8871], ["Ba", 0.7354, 0.0658, 0.6604], ["O", 0.4858, 0.049, 0.6758], ["Zn", 0.3905, 0.1088, 0.7008], ["O", 0.5771, 0.272, 0.895], ["O", 0.1791, 0.3485, 0.5774], ["O", 0.1791, 0.5116, 0.6878], ["O", 0.9943, 0.0048, 0.5778], ["O", 0.1748, 0.2795, 0.8018], ["Ba", 0.0897, 0.6896, 0.8896], ["Ba", 0.977, 0.3455, 0.8111], ["Ba", 0.4235, 0.6332, 0.7912], ["Zn", 0.6246, 0.0714, 0.8059], ["Zn", 0.9228, 0.0959, 0.7123], ["O", 0.6772, 0.852, 0.9634], ["O", 0.871, 0.3997, 0.6716], ["O", 0.683, 0.338, 0.9614], ["O", 0.9956, 0.2567, 0.8625], ["O", 0.8737, 0.0852, 0.7865], ["Ba", 0.4319, 0.0514, 0.8678], ["O", 0.6213, 0.6163, 0.6713], ["O", 0.3084, 0.2058, 0.684], ["Zn", 0.357, 0.4988, 0.5927], ["O", 0.1814, 0.5206, 0.9094], ["Zn", 0.9413, 0.5904, 0.6629], ["Zn", 0.0185, 0.3471, 0.5951], ["Zn", 0.0544, 0.1749, 0.9422], ["O", 0.3512, 0.1803, 0.5772], ["O", 0.8802, 0.535, 0.8074], ["O", 0.3457, 0.6619, 0.5804]]}, "structure_after_r2scan": {"lattice_angstrom": [[9.567, 5.524, 0.0], [-9.567, 5.524, 0.0], [0.0, 0.0, 51.708]], "sites_fractional": [["Ga", 0.0013, 0.4998, 0.5441], ["Ga", 0.1681, 0.8316, 0.5429], ["Ga", 0.0001, 0.0019, 0.5434], ["Ga", 0.1691, 0.3335, 0.5424], ["Ga", 0.3329, 0.6639, 0.5444], ["Ga", 0.334, 0.1678, 0.5419], ["Ga", 0.5046, 0.5038, 0.5416], ["Ga", 0.6658, 0.8362, 0.5444], ["Ga", 0.4983, 0.9989, 0.5427], ["Ga", 0.6653, 0.334, 0.5432], ["Ga", 0.8352, 0.6703, 0.5358], ["Ga", 0.8351, 0.167, 0.5442], ["N", 0.1665, 0.663, 0.5307], ["N", 0.3338, 0.0004, 0.5299], ["N", 0.1672, 0.1666, 0.5299], ["N", 0.3359, 0.5011, 0.53], ["N", 0.4984, 0.8318, 0.5309], ["N", 0.5026, 0.3352, 0.5298], ["N", 0.6698, 0.6733, 0.5296], ["N", 0.8316, 0.0009, 0.5307], ["N", 0.6683, 0.1684, 0.5313], ["N", 0.8339, 0.5005, 0.5308], ["N", 0.003, 0.836, 0.5299], ["N", 0.9996, 0.3333, 0.5309], ["Ga", 0.1672, 0.6659, 0.493], ["Ga", 0.3338, 0.0003, 0.4925], ["Ga", 0.1669, 0.1669, 0.4925], ["Ga", 0.333, 0.5004, 0.4926], ["Ga", 0.4994, 0.8327, 0.4931], ["Ga", 0.5001, 0.3332, 0.4924], ["Ga", 0.6654, 0.6681, 0.4917], ["Ga", 0.8328, 0.0002, 0.4931], ["Ga", 0.6671, 0.1664, 0.4931], ["Ga", 0.8336, 0.4981, 0.4921], ["Ga", 0.0027, 0.8361, 0.4919], ["Ga", 0.9998, 0.3328, 0.493], ["N", 0.0, 0.5, 0.48], ["N", 0.1667, 0.8333, 0.48], ["N", 0.0, 0.0, 0.48], ["N", 0.1667, 0.3333, 0.48], ["N", 0.3333, 0.6667, 0.48], ["N", 0.3333, 0.1667, 0.48], ["N", 0.5, 0.5, 0.48], ["N", 0.6667, 0.8333, 0.48], ["N", 0.5, 0.0, 0.48], ["N", 0.6667, 0.3333, 0.48], ["N", 0.8333, 0.6667, 0.48], ["N", 0.8333, 0.1667, 0.48], ["Ga", 0.0, 0.5, 0.4422], ["Ga", 0.1667, 0.8333, 0.4422], ["Ga", 0.0, 0.0, 0.4422], ["Ga", 0.1667, 0.3333, 0.4422], ["Ga", 0.3333, 0.6667, 0.4422], ["Ga", 0.3333, 0.1667, 0.4422], ["Ga", 0.5, 0.5, 0.4422], ["Ga", 0.6667, 0.8333, 0.4422], ["Ga", 0.5, 0.0, 0.4422], ["Ga", 0.6667, 0.3333, 0.4422], ["Ga", 0.8333, 0.6667, 0.4422], ["Ga", 0.8333, 0.1667, 0.4422], ["N", 0.1667, 0.6667, 0.4298], ["N", 0.3333, 1.0, 0.4298], ["N", 0.1667, 0.1667, 0.4298], ["N", 0.3333, 0.5, 0.4298], ["N", 0.5, 0.8333, 0.4298], ["N", 0.5, 0.3333, 0.4298], ["N", 0.6667, 0.6667, 0.4298], ["N", 0.8333, 1.0, 0.4298], ["N", 0.6667, 0.1667, 0.4298], ["N", 0.8333, 0.5, 0.4298], ["N", 0.0, 0.8333, 0.4298], ["N", 1.0, 0.3333, 0.4298], ["Ga", 0.1667, 0.6667, 0.3919], ["Ga", 0.3333, 1.0, 0.3919], ["Ga", 0.1667, 0.1667, 0.3919], ["Ga", 0.3333, 0.5, 0.3919], ["Ga", 0.5, 0.8333, 0.3919], ["Ga", 0.5, 0.3333, 0.3919], ["Ga", 0.6667, 0.6667, 0.3919], ["Ga", 0.8333, 1.0, 0.3919], ["Ga", 0.6667, 0.1667, 0.3919], ["Ga", 0.8333, 0.5, 0.3919], ["Ga", 0.0, 0.8333, 0.3919], ["Ga", 1.0, 0.3333, 0.3919], ["N", 0.0, 0.5, 0.3796], ["N", 0.1667, 0.8333, 0.3796], ["N", 0.0, 0.0, 0.3796], ["N", 0.1667, 0.3333, 0.3796], ["N", 0.3333, 0.6667, 0.3796], ["N", 0.3333, 0.1667, 0.3796], ["N", 0.5, 0.5, 0.3796], ["N", 0.6667, 0.8333, 0.3796], ["N", 0.5, 0.0, 0.3796], ["N", 0.6667, 0.3333, 0.3796], ["N", 0.8333, 0.6667, 0.3796], ["N", 0.8333, 0.1667, 0.3796], ["Ga", 0.0, 0.5, 0.3417], ["Ga", 0.1667, 0.8333, 0.3417], ["Ga", 0.0, 0.0, 0.3417], ["Ga", 0.1667, 0.3333, 0.3417], ["Ga", 0.3333, 0.6667, 0.3417], ["Ga", 0.3333, 0.1667, 0.3417], ["Ga", 0.5, 0.5, 0.3417], ["Ga", 0.6667, 0.8333, 0.3417], ["Ga", 0.5, 0.0, 0.3417], ["Ga", 0.6667, 0.3333, 0.3417], ["Ga", 0.8333, 0.6667, 0.3417], ["Ga", 0.8333, 0.1667, 0.3417], ["N", 0.1667, 0.6667, 0.3293], ["N", 0.3333, 1.0, 0.3293], ["N", 0.1667, 0.1667, 0.3293], ["N", 0.3333, 0.5, 0.3293], ["N", 0.5, 0.8333, 0.3293], ["N", 0.5, 0.3333, 0.3293], ["N", 0.6667, 0.6667, 0.3293], ["N", 0.8333, 1.0, 0.3293], ["N", 0.6667, 0.1667, 0.3293], ["N", 0.8333, 0.5, 0.3293], ["N", 0.0, 0.8333, 0.3293], ["N", 1.0, 0.3333, 0.3293], ["H", 0.3333, 1.0, 0.3096], ["H", 0.1667, 0.1667, 0.3096], ["H", 0.3333, 0.5, 0.3096], ["H", 0.5, 0.8333, 0.3096], ["H", 0.6667, 0.6667, 0.3096], ["H", 0.6667, 0.1667, 0.3096], ["H", 0.8333, 0.5, 0.3096], ["H", 0.0, 0.8333, 0.3096], ["H", 1.0, 0.3333, 0.3096], ["Ga", 0.0021, 0.501, 0.9993], ["Ga", 0.1666, 0.8324, 0.9984], ["Ga", 0.9997, 0.0011, 0.9988], ["Ga", 0.1687, 0.3305, 0.9986], ["Ga", 0.3329, 0.6652, 0.999], ["Ga", 0.3339, 0.1655, 0.0007], ["Ga", 0.502, 0.501, 0.9985], ["Ga", 0.6649, 0.8365, 0.9977], ["Ga", 0.4919, 0.9933, 0.9985], ["Ga", 0.6617, 0.3294, 0.9972], ["Ga", 0.8315, 0.6664, 0.0068], ["Ga", 0.8326, 0.1675, 0.0064], ["N", 0.1666, 0.6666, 0.0119], ["N", 0.3301, 0.9963, 0.013], ["N", 0.1643, 0.1651, 0.0126], ["N", 0.3332, 0.4985, 0.0117], ["N", 0.4986, 0.8307, 0.0122], ["N", 0.5027, 0.3355, 0.0122], ["N", 0.6668, 0.671, 0.0126], ["N", 0.8327, 0.9997, 0.0122], ["N", 0.6625, 0.164, 0.0117], ["N", 0.8318, 0.4973, 0.0117], ["N", 0.0004, 0.8341, 0.0122], ["N", 0.0015, 0.3343, 0.0124], ["Ga", 0.1678, 0.6677, 0.0496], ["Ga", 0.3329, 0.9994, 0.0499], ["Ga", 0.1667, 0.1671, 0.0498], ["Ga", 0.3334, 0.5, 0.0493], ["Ga", 0.4994, 0.8329, 0.0495], ["Ga", 0.5003, 0.334, 0.0495], ["Ga", 0.6642, 0.6671, 0.0504], ["Ga", 0.8331, 0.9978, 0.0503], ["Ga", 0.6634, 0.1658, 0.0501], ["Ga", 0.8329, 0.4975, 0.0503], ["Ga", 0.0028, 0.8356, 0.0504], ["Ga", 0.0026, 0.3351, 0.0505], ["N", 0.0, 0.5, 0.0626], ["N", 0.1667, 0.8333, 0.0626], ["N", 0.0, 0.0, 0.0626], ["N", 0.1667, 0.3333, 0.0626], ["N", 0.3333, 0.6667, 0.0626], ["N", 0.3333, 0.1667, 0.0626], ["N", 0.5, 0.5, 0.0626], ["N", 0.6667, 0.8333, 0.0626], ["N", 0.5, 0.0, 0.0626], ["N", 0.6667, 0.3333, 0.0626], ["N", 0.8333, 0.6667, 0.0626], ["N", 0.8333, 0.1667, 0.0626], ["Ga", 0.0, 0.5, 0.1005], ["Ga", 0.1667, 0.8333, 0.1005], ["Ga", 0.0, 0.0, 0.1005], ["Ga", 0.1667, 0.3333, 0.1005], ["Ga", 0.3333, 0.6667, 0.1005], ["Ga", 0.3333, 0.1667, 0.1005], ["Ga", 0.5, 0.5, 0.1005], ["Ga", 0.6667, 0.8333, 0.1005], ["Ga", 0.5, 0.0, 0.1005], ["Ga", 0.6667, 0.3333, 0.1005], ["Ga", 0.8333, 0.6667, 0.1005], ["Ga", 0.8333, 0.1667, 0.1005], ["N", 0.1667, 0.6667, 0.1128], ["N", 0.3333, 1.0, 0.1128], ["N", 0.1667, 0.1667, 0.1128], ["N", 0.3333, 0.5, 0.1128], ["N", 0.5, 0.8333, 0.1128], ["N", 0.5, 0.3333, 0.1128], ["N", 0.6667, 0.6667, 0.1128], ["N", 0.8333, 1.0, 0.1128], ["N", 0.6667, 0.1667, 0.1128], ["N", 0.8333, 0.5, 0.1128], ["N", 0.0, 0.8333, 0.1128], ["N", 1.0, 0.3333, 0.1128], ["Ga", 0.1667, 0.6667, 0.1507], ["Ga", 0.3333, 1.0, 0.1507], ["Ga", 0.1667, 0.1667, 0.1507], ["Ga", 0.3333, 0.5, 0.1507], ["Ga", 0.5, 0.8333, 0.1507], ["Ga", 0.5, 0.3333, 0.1507], ["Ga", 0.6667, 0.6667, 0.1507], ["Ga", 0.8333, 1.0, 0.1507], ["Ga", 0.6667, 0.1667, 0.1507], ["Ga", 0.8333, 0.5, 0.1507], ["Ga", 0.0, 0.8333, 0.1507], ["Ga", 1.0, 0.3333, 0.1507], ["N", 0.0, 0.5, 0.1631], ["N", 0.1667, 0.8333, 0.1631], ["N", 0.0, 0.0, 0.1631], ["N", 0.1667, 0.3333, 0.1631], ["N", 0.3333, 0.6667, 0.1631], ["N", 0.3333, 0.1667, 0.1631], ["N", 0.5, 0.5, 0.1631], ["N", 0.6667, 0.8333, 0.1631], ["N", 0.5, 0.0, 0.1631], ["N", 0.6667, 0.3333, 0.1631], ["N", 0.8333, 0.6667, 0.1631], ["N", 0.8333, 0.1667, 0.1631], ["Ga", 0.0, 0.5, 0.2009], ["Ga", 0.1667, 0.8333, 0.2009], ["Ga", 0.0, 0.0, 0.2009], ["Ga", 0.1667, 0.3333, 0.2009], ["Ga", 0.3333, 0.6667, 0.2009], ["Ga", 0.3333, 0.1667, 0.2009], ["Ga", 0.5, 0.5, 0.2009], ["Ga", 0.6667, 0.8333, 0.2009], ["Ga", 0.5, 0.0, 0.2009], ["Ga", 0.6667, 0.3333, 0.2009], ["Ga", 0.8333, 0.6667, 0.2009], ["Ga", 0.8333, 0.1667, 0.2009], ["N", 0.1667, 0.6667, 0.2133], ["N", 0.3333, 1.0, 0.2133], ["N", 0.1667, 0.1667, 0.2133], ["N", 0.3333, 0.5, 0.2133], ["N", 0.5, 0.8333, 0.2133], ["N", 0.5, 0.3333, 0.2133], ["N", 0.6667, 0.6667, 0.2133], ["N", 0.8333, 1.0, 0.2133], ["N", 0.6667, 0.1667, 0.2133], ["N", 0.8333, 0.5, 0.2133], ["N", 0.0, 0.8333, 0.2133], ["N", 1.0, 0.3333, 0.2133], ["H", 0.3333, 1.0, 0.233], ["H", 0.1667, 0.1667, 0.233], ["H", 0.3333, 0.5, 0.233], ["H", 0.5, 0.8333, 0.233], ["H", 0.6667, 0.6667, 0.233], ["H", 0.6667, 0.1667, 0.233], ["H", 0.8333, 0.5, 0.233], ["H", 0.0, 0.8333, 0.233], ["H", 1.0, 0.3333, 0.233], ["O", 0.9237, 0.9025, 0.8831], ["Zn", 0.7317, 0.7305, 0.6923], ["Zn", 0.784, 0.1942, 0.8628], ["O", 0.3556, 0.6379, 0.8639], ["Zn", 0.8256, 0.4637, 0.6004], ["Ba", 0.6536, 0.3891, 0.8347], ["Zn", 0.7388, 0.3956, 0.8993], ["Zn", 0.4945, 0.8312, 0.5963], ["O", 0.1618, 0.0466, 0.7558], ["Ba", 0.1638, 0.6855, 0.6149], ["O", 0.8574, 0.5748, 0.629], ["O", 0.3333, 0.1624, 0.9665], ["O", 0.6609, 0.8411, 0.5802], ["Zn", 0.0254, 0.3568, 0.6638], ["O", 0.6647, 0.3378, 0.58], ["Zn", 0.638, 0.6278, 0.7506], ["Ba", 0.4521, 0.3276, 0.9323], ["O", 0.1569, 0.3286, 0.9634], ["O", 0.4866, 0.8491, 0.8203], ["O", 0.4961, 0.9988, 0.5787], ["O", 0.8354, 0.17, 0.5812], ["O", 0.0628, 0.7365, 0.6789], ["Zn", 0.316, 0.8275, 0.9466], ["Ba", 0.6471, 0.0689, 0.9289], ["Zn", 0.3367, 0.2593, 0.8086], ["Ba", 0.6197, 0.7723, 0.8589], ["O", 0.3249, 0.6593, 0.9628], ["Ba", 0.0493, 0.9353, 0.8296], ["O", 0.2445, 0.1012, 0.861], ["O", 0.5308, 0.5201, 0.5763], ["O", 0.5509, 0.2272, 0.7198], ["O", 0.5365, 0.6788, 0.912], ["O", 0.1831, 0.5579, 0.8109], ["Zn", 0.5551, 0.0555, 0.729], ["O", 0.9764, 0.176, 0.6811], ["O", 0.0604, 0.7797, 0.788], ["O", 0.4722, 0.4598, 0.757], ["O", 0.4139, 0.4049, 0.6206], ["Zn", 0.7579, 0.8425, 0.7931], ["Ba", 0.0328, 0.8111, 0.7355], ["Zn", 0.6607, 0.1596, 0.5952], ["O", 0.0973, 0.3792, 0.6291], ["O", 0.8762, 0.3894, 0.8778], ["Zn", 0.2988, 0.7131, 0.8359], ["O", 0.702, 0.1822, 0.8299], ["Zn", 0.7217, 0.994, 0.7562], ["O", 0.9186, 0.167, 0.919], ["Ba", 0.321, 0.9609, 0.7781], ["Ba", 0.8086, 0.7874, 0.9299], ["Ba", 0.1585, 0.1562, 0.6112], ["O", 0.1612, 0.7735, 0.8431], ["O", 0.2606, 0.9842, 0.6274], ["Ba", 0.2774, 0.2721, 0.731], ["O", 0.8806, 0.8803, 0.7051], ["O", 0.7728, 0.7235, 0.8159], ["Zn", 0.8335, 0.9896, 0.5961], ["O", 0.6033, 0.0698, 0.7693], ["Ba", 0.3302, 0.4194, 0.666], ["O", 0.4756, 0.9768, 0.9641], ["Ba", 0.6284, 0.3356, 0.7647], ["Ba", 0.6007, 0.3102, 0.669], ["Zn", 0.1593, 0.4889, 0.9472], ["Ba", 0.0671, 0.967, 0.666], ["Zn", 0.0018, 0.3342, 0.8965], ["O", 0.7222, 0.0479, 0.7195], ["O", 0.0182, 0.2038, 0.7413], ["Ba", 0.3064, 0.7618, 0.6876], ["O", 0.4376, 0.8226, 0.6314], ["Zn", 0.0633, 0.6394, 0.8111], ["Zn", 0.0469, 0.1094, 0.7724], ["Ba", 0.9477, 0.36, 0.7191], ["Zn", 0.5017, 0.6749, 0.949], ["Zn", 0.4962, 0.3454, 0.5932], ["Zn", 0.8828, 0.0528, 0.8865], ["Ba", 0.2613, 0.3641, 0.8614], ["O", 0.9939, 0.9908, 0.9636], ["O", 0.9834, 0.487, 0.58], ["O", 0.5317, 0.5297, 0.9642], ["O", 0.8513, 0.9449, 0.6311], ["Zn", 0.3205, 0.9981, 0.5919], ["O", 0.3416, 0.9259, 0.7264], ["Zn", 0.1771, 0.0054, 0.951], ["O", 0.4449, 0.4359, 0.8276], ["O", 0.1782, 0.1157, 0.9212], ["Zn", 0.8409, 0.4739, 0.9483], ["O", 0.154, 0.8291, 0.9628], ["Ba", 0.6846, 0.6767, 0.6221], ["O", 0.831, 0.5649, 0.9183], ["O", 0.6882, 0.011, 0.8797], ["Zn", 0.3641, 0.6707, 0.901], ["O", 0.0023, 0.4952, 0.9641], ["O", 0.635, 0.788, 0.7632], ["O", 0.6204, 0.1676, 0.6298], ["Zn", 0.4346, 0.0009, 0.6396], ["O", 0.4583, 0.1926, 0.8024], ["O", 0.3296, 0.8267, 0.9093], ["O", 0.1726, 0.8285, 0.5774], ["O", 0.7998, 0.6114, 0.7528], ["Zn", 0.8561, 0.6504, 0.7896], ["Zn", 0.1212, 0.0366, 0.8886], ["Ba", 0.7277, 0.0491, 0.6615], ["O", 0.4775, 0.0274, 0.6761], ["Zn", 0.3757, 0.0778, 0.7016], ["O", 0.5691, 0.2374, 0.8957], ["O", 0.1751, 0.3431, 0.5777], ["O", 0.1703, 0.4891, 0.6891], ["O", 0.9911, 0.0011, 0.5779], ["O", 0.149, 0.2093, 0.8047], ["Ba", 0.0746, 0.6607, 0.8887], ["Ba", 0.9655, 0.2986, 0.811], ["Ba", 0.4162, 0.5903, 0.7942], ["Zn", 0.6059, 0.0321, 0.8064], ["Zn", 0.9115, 0.0682, 0.7138], ["O", 0.6673, 0.8454, 0.9628], ["O", 0.8615, 0.3806, 0.6733], ["O", 0.6747, 0.3265, 0.9621], ["O", 0.9862, 0.2226, 0.8635], ["O", 0.8545, 0.0355, 0.7863], ["Ba", 0.4235, 0.0147, 0.867], ["O", 0.6054, 0.595, 0.673], ["O", 0.2985, 0.1805, 0.6848], ["Zn", 0.353, 0.4929, 0.593], ["O", 0.167, 0.4962, 0.9099], ["Zn", 0.9337, 0.5696, 0.6638], ["Zn", 0.0137, 0.3394, 0.5956], ["Zn", 0.0543, 0.1642, 0.942], ["O", 0.3474, 0.1743, 0.5775], ["O", 0.8625, 0.4877, 0.8038], ["O", 0.3407, 0.655, 0.5803]]}, "definitions": "The barrier for holes is the channel's valence edge less the insulator's, and that for electrons is the insulator's conduction edge less the channel's. By our own rule, the glass's valence edge passes over one filled level for every 20 anions, which in oxides usually puts it 0.2 to 0.7 eV under the highest, and with nitrogen can put it further. Its conduction edge passes over up to as many empty levels that are spread over fewer than ten atoms.", "run_times": ["r²SCAN and HSE06 on the channel's crystal (4 atoms): 11 s on 16 vCPUs (Intel Xeon).", "melt, quench and vibrations of the glass with PET-MAD, 6 runs (114 atoms): 1,185 to 1,468 s each on 4 vCPUs (AMD EPYC, Intel Xeon).", "r²SCAN relaxation of the glass in the DFT code, 6 runs (114 atoms): 325 to 1,140 s each on 16 vCPUs (Intel Xeon).", "levels of the glass in the DFT code, once with HSE06 and twice with dielectric-dependent PBE0, 6 runs (114 atoms): 638 to 1,813 s each on 16 vCPUs (Intel Xeon).", "melt and quench of the insulator on the channel with PET-MAD, 10 runs (297 atoms): 669 to 1,508 s each on 16 vCPUs (AMD EPYC, Intel Xeon).", "r²SCAN relaxation of the stack in the DFT code, 10 runs (387 atoms): 534 to 1,315 s each on 16 vCPUs (Intel Xeon)."]}